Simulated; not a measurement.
{"formula": "CsGe", "space_group": "I4_1/acd", "property": "orbital make-up of the electronic states", "method": {"name": "r²SCAN, with Löwdin's projections of the states", "program": "our DFT code", "known_error": "In our tests on 61 crystals, our DFT code and VASP agreed within 0.05 eV on a centre and 1 point on a share nine times in ten, but another choice of orbitals often changes a share by 10 to 60% of itself, and typically moves a centre by 0.1 eV, or by 0.3 for an early metal's d and 0.7 for a metal's p."}, "notes": ["Our DFT code projects the states on free atoms' orbitals, made orthogonal by Löwdin's method, and our own script averages over energy, so counts and shares are approximate.", "A shell's centre is the mean energy of the middle 80% of its filled states, over all its element's atoms, and its marks are the means around their 10% and 90% points. Its count includes its share of the bonds, so a formally empty shell has one too.", "Energies are from the valence-band top, and states are counted down to −17 eV. A shell may have gaps between its marks, so its centre is a mean and needn't be a level. Weight in a distant band can pull a mark far out, and the centre too.", "The shares of the highest filled and the lowest empty state are means over any states that are degenerate with them. Those within 0.3 eV can differ, since a flatter band nearby can outweigh that state.", "The empty d shell of Cs isn't projected on, so the other atoms' shares take in part of that weight.", "These states are calculated without spin–orbit coupling, which would split Cs 5p.", "The remaining notes are on the crystal's structure and ground state.", "A real form can lie above another if it is made at high pressure or temperature. DFT can also misrank two forms, as r²SCAN puts rutile above anatase, and hcp Co above bcc.", "The gap in r²SCAN is typically 20 to 30% too narrow, by our tests."], "caution": "Some of these results are doubtful; see the notes after them.", "structure": {"origin_choice": 2, "cell": {"a": 11.542, "c": 18.755}, "sites": [["Cs", "16e", 0.1422, 0, 0.25], ["Cs", "16f", 0.1199, 0.3699, 0.125], ["Ge", "32g", 0.0586, 0.1552, 0.4232]], "relaxed_in": "r²SCAN", "starting_structure": "a calculated one from the Materials Project"}, "values": {"filled_shells": {"Cs 5p": {"electrons_per_atom": 5.9, "centre_eV": -9.86, "lower_mark_eV": -10.5, "upper_mark_eV": -9.4}, "Ge 4s": {"electrons_per_atom": 1.6, "centre_eV": -6.85, "lower_mark_eV": -11.1, "upper_mark_eV": -3.7}, "Ge 4p": {"electrons_per_atom": 3.0, "centre_eV": -1.42, "lower_mark_eV": -7.4, "upper_mark_eV": -0.3}}, "shares_within_0.3_eV_of_the_valence_band_top_percent": {"Ge 4p": 92, "Ge 4s": 1, "the rest": 8}, "shares_within_0.3_eV_of_the_conduction_band_bottom_percent": {"Ge 4p": 30, "Ge 4s": 4, "the rest": 65}, "shares_of_the_highest_filled_state_percent": {"Ge 4p": 95, "the rest": 5}, "shares_of_the_lowest_empty_state_percent": {"Ge 4p": 32, "Ge 4s": 1, "the rest": 66}}, "ground_state": {"method": "r²SCAN", "program": "our DFT code", "energy_above_hull_meV_per_atom": 12, "magnetic_order": "none"}, "notes_on_the_results": {"notes": ["The highest energy at which Cs 5p holds most of the states is −9.26 eV, and the next band begins 2.95 eV above that.", "The rest of the states lies in shells that aren't named, such as most elements' outer s, or in no orbital, as between the atoms. At the conduction-band bottom it is so large that the named shells are a poor description. Most metals' empty p shells aren't projected on, so their neighbours' counts and shares take in part of that weight.", "The remaining notes are on the crystal's structure and ground state.", "The crystal lies 12 meV per atom above another structure of this formula, a measured one (COD 8102919) in space group P-43n."]}, "run_times": {"this_property": ["Our DFT code, r²SCAN single point with density of states (32 atoms, 3×3×3 k-mesh, 6×6×6 k-mesh for the density of states): 2.4 min on 16 vCPUs (Intel Xeon)."]}}